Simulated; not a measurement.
{"formula": "Ca2AlTiSi2O9F", "space_group": "P1", "property": "large polarons", "method": {"name": "r²SCAN, by Fröhlich's model and Feynman's solution of it, from the band masses, the Born charges and the vibrations at Γ", "program": "dft", "known_error": "In our tests on six simple semiconductors and halides, the electrons' coupling lay within 20% of the value that follows from measurements in five (listed by Devreese, arXiv:cond-mat/0004497) and was half of it in CuCl (whose measured phonon we took from memory), and holes, edges of d or f bands and compounds of Pb, Bi or Po weren't tested."}, "notes": ["Masses are in electron masses, at the polar phonons' energy from each band edge, and α is the Fröhlich coupling. The model leaves out short-range forces, which can trap a carrier whatever its α.", "Here k is in the reciprocal vectors of the cell that is given.", "The remaining notes are on the crystal's structure and ground state.", "In a wide-gap oxide of Ti, V, Nb, Ta, Mo or W, the gap in r²SCAN is typically 0 to 15% below the measured edge of absorption, by our tests."], "caution": "The crystal's structure or ground state is in some doubt; see the notes after the results.", "structure": {"cell": {"a": 5.358, "b": 5.423, "c": 7.043, "alpha": 104.78, "beta": 104.12, "gamma": 105.8}, "sites": [["Ca", "1a", 0, 0, 0], ["Ca", "1a", 0.3387, 0.6746, 0.5297], ["Al", "1a", 0.6697, 0.3357, 0.7703], ["Ti", "1a", 0.6754, 0.3291, 0.2452], ["Si", "1a", 0.3473, 0.6474, 0.0104], ["Si", "1a", 0.9886, 0.0255, 0.5226], ["O", "1a", 0.0405, 0.5762, 0.8498], ["O", "1a", 0.2966, 0.0979, 0.6802], ["O", "1a", 0.3574, 0.4466, 0.1506], ["O", "1a", 0.4187, 0.9559, 0.1724], ["O", "1a", 0.5619, 0.6423, 0.8804], ["O", "1a", 0.7423, 0.2687, 0.0132], ["O", "1a", 0.772, 0.0322, 0.6495], ["O", "1a", 0.9148, 0.7136, 0.3686], ["O", "1a", 0.983, 0.2259, 0.3832], ["F", "1a", 0.5948, 0.4032, 0.5255]], "relaxed_in": "r²SCAN", "starting_structure": "a calculated one from the Materials Project"}, "values": {"electron_frohlich_coupling": 8.89, "electron_polaron_binding_meV": null, "electron_polaron_mass_m_e": null, "hole_frohlich_coupling": null, "hole_polaron_binding_meV": null, "hole_polaron_mass_m_e": null, "mean_longitudinal_polar_phonon_meV": 71}, "ground_state": {"method": "r²SCAN", "program": "dft", "energy_above_hull_meV_per_atom": 0, "magnetic_order": "none"}, "notes_on_the_results": {"notes": ["ε∞ is 3.25 and ε₀ is 11.9, and 1/ε∞ − 1/ε₀, as a mean over directions, is 0.223. The longitudinal polar modes that screen most lie between 23 and 127 meV. One mean stands for them only roughly.", "Electrons, at the zone-boundary point k = (0.5, 0, 0): the conductivity mass is 4.4, and α uses ⟨√m⟩² = 6.9. Summed over the polar modes, α is 8.89, and with a mean phonon of 68 meV the length √(ħ/2mω) is 2.8 Å. The polaron is bound by 772 meV, and its mass is 650. With the band's anisotropy, the coupling adds to the polaron's mass, to first order, as α = 14.36 would in a round band. By direction and band, the masses run from about 1.4 to 39 or more, so one mass stands for them only roughly. The polaron's binding and mass count as no value, since so strongly coupled a carrier may well trap itself and hop, which a large polaron's model doesn't describe. Many carriers would lie further from the edge than the band was followed, so the conductivity mass and the polaron's mass are rough. At Γ the conduction bands are within 0.05 eV of this edge, which a parabola with that conductivity mass wouldn't be, so the electrons' values are rough.", "Holes, at Γ: the conductivity mass is 7.0, and α uses ⟨√m⟩² = 7.8. Summed over the polar modes, α is 9.14, and with a mean phonon of 71 meV the length √(ħ/2mω) is 2.6 Å. The polaron is bound by 829 meV, and its mass is 790. With the band's anisotropy, the coupling adds to the polaron's mass, to first order, as α = 12.11 would in a round band. By direction and band, the masses run from about 2.4 to 55 or more, so one mass stands for them only roughly. The polaron's binding and mass are unsure, since so strongly coupled a carrier may well trap itself and hop, which a large polaron's model doesn't describe. Many carriers would lie further from the edge than the band was followed, so the conductivity mass and the polaron's mass are rough. None of these numbers for the holes counts as a value, since in some directions their band turns back short of the energy at which its mass is fitted, so that the fitted masses jump from one direction to the next, and since in r²SCAN another valley at a point near k = (0.13, 0.2, −0.17), or a flat stretch of the band, lies within 0.05 eV of their edge, and the model leaves that out.", "Each band within 0.12 eV of an edge is calculated out to 0.4 Å⁻¹ from it, and interpolated smoothly between the calculated directions. The conductivity mass is from the carriers' mean squared speed in those bands, by Boltzmann's weights. Their kT is set to two fifths of the phonons' energy, so that a parabolic band's current would be carried at that energy.", "For the coupling and the range of masses, a band is taken as a parabola in each direction, which understates α and the polaron's mass where it flattens further out. Where it doesn't reach the phonons' energy, the parabola is fitted where it comes nearest to that, and is rough. In the coupling, a split-off band counts by its Boltzmann factor at 300 K, or is left out if it's over 0.04 eV away and flat in some direction. A polaron's mass is the conductivity mass times the factor that Feynman's whole solution gives for the ellipsoid that best fits its band.", "The remaining notes are on the crystal's structure and ground state.", "Learned potentials relaxed some other structures of this formula and put them higher, and DFT didn't calculate them, so one may still be lower."]}, "run_times": {"this_property": ["r²SCAN DFPT Γ-point phonons, permittivity and Born charges with their ground state (16 atoms, 60 k-points, further k-points of its own for the field's response): 49 s on 16 vCPUs (AMD EPYC).", "r²SCAN single point with band energies, 2 runs (16 atoms, 60 k-points, bands at 189 k-points): 13 to 14 s each on 16 vCPUs (AMD EPYC).", "r²SCAN single point with band energies, 2 runs (16 atoms, 60 k-points, bands at 15 k-points): 16 to 18 s each on 4 vCPUs (AMD EPYC).", "Together these used 23 vCPU-minutes."]}}